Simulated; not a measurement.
{"formula": "CsSnCl3", "space_group": "Pm-3m", "property": "relaxed structure and ground state", "method": {"name": "RPBE", "program": "dft", "in_general": "The crystal is relaxed with density functional theory in a plane-wave PAW code, using RPBE, a GGA functional, with spin. DFT starts from a learned potential's guess (PET-MAD or PET-OMat) where that lies near the starting structure, and from the starting structure too where the guess goes far. A few collinear magnetic orders are tried wherever a moment survives, and the relaxation keeps the starting symmetry unless such an order lowers it. All this is at 0 K, for perfectly ordered crystals, without zero-point energy, spin–orbit coupling, a Hubbard U or long-range dispersion forces."}, "values": {"volume_Å3_per_atom": 38.08, "density_g_per_cm3": 3.12, "formation_energy_eV_per_atom": -1.442, "band_gap_eV": 1.39, "least_direct_gap_eV": 1.39, "magnetic_order": "none"}, "structure": {"cell": {"a": 5.753}, "sites": [["Cs", "1a", 0, 0, 0], ["Sn", "1b", 0.5, 0.5, 0.5], ["Cl", "3c", 0, 0.5, 0.5]], "relaxed_in": "RPBE", "starting_structure": "a calculated one from the Materials Project", "before_relaxation": {"space_group": "Pm-3m", "cell": {"a": 5.565}, "sites": [["Cs", "1a", 0, 0, 0], ["Sn", "1b", 0.5, 0.5, 0.5], ["Cl", "3c", 0, 0.5, 0.5]]}}, "notes_on_the_results": {"notes": ["Relaxed CsSnCl₃: space group Pm-3m, 5 atoms in the primitive cell, 38.08 Å³ per atom, 3.12 g/cm³", "Neighbours: Cs has 12 Cl at 4.07 Å [CsCl₁₂ cuboctahedron]. Sn has 6 Cl at 2.88 Å [SnCl₆ octahedron]. Cl has 2 Sn at 2.88 Å (180° apart) and 4 Cs at 4.07 Å.", "Formation energy: −1.442 eV per atom, from bcc Cs (space group Im-3m), grey Sn (space group Fd-3m) and Cl₂ molecules.", "Magnetism: no moments survive from a start with parallel spins.", "Band gap (RPBE): 1.39 eV, direct, at R."]}, "run_times": {"this_calculation": ["RPBE single point (5 atoms, 54 k-points, spin-polarised): 6 s on 4 vCPUs (Intel Xeon).", "RPBE relaxation, 2 runs (5 atoms): 8 s (108 k-points, 5 steps) and 12 s (256 k-points, 4 steps) on 4 vCPUs (Intel Xeon).", "RPBE single point with band energies, 2 runs (5 atoms, 54 k-points): 7 s (bands at 14 k-points) and 9 s (bands at 36 k-points) on 4 vCPUs (Intel Xeon).", "Together these used 2.8 vCPU-minutes."]}}